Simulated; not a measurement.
{"property": "how strain changes a point defect's energies", "host": "fluorite-type CoSi2", "formula": "CoSi2", "defect": "S on a site of Co", "symbol": "S_Co", "method": "Plane-wave PAW DFT, in a supercell of 96 sites with 6×6×6 k-points, Methfessel–Paxton smearing of 0.2 eV and the defect's own symmetry, at 0 K and without vibrations, dispersion or spin–orbit coupling. It started on that site and was rattled and relaxed, and no other site was searched. PBEsol relaxed the atoms to 0.005 eV/Å without strain, and to 0.01 at each strain of the series. r²SCAN and RPBE each moved the atoms again, without strain. Each method has its own lattice and elastic constants, and its cutoff's middle is 390 eV in PBEsol, 570 eV in r²SCAN and 390 eV in RPBE. Each relaxed cell was searched for lower electronic states of that symmetry. A strained one starts from the unstrained structure and magnetic order, so another form may come lower under strain. Dipoles come from the stress less the perfect supercell's, averaged over the defect's own symmetry.", "known_error": "On about 4×4×4 k-points the main method (PBEsol, or RPBE in Fe, Co and Ni) missed 63 measured volumes of solutes and vacancies in elemental metals by just over 25% of their mean size on average, with every clear sign right, which narrowly fails a mark that was set beforehand. It was worst in iron and for both vacancies that were checked, whose contractions came out about twice the measured ones. No compound was checked. The series' departures from straight lines depend on the k-mesh, and are unsure.", "definitions": "Strain and stress are positive in tension. The conventional cell's a lies along x and its b in the plane of x and y, and tensors are listed as xx, yy, zz, yz, xz and xy. The elastic dipole is minus the formation energy's slope in the strain, with the atoms' chemical potentials fixed. The relaxation volume is that energy's slope in the pressure, where 1 Å³ is 6.24 meV/GPa. It's the crystal's change of volume at a fixed number of sites. An atom's listed neighbours are only its nearest, and may leave out bonds that are over about a tenth longer. Under biaxial strain the crystal is a film on the named plane with a free face, and under uniaxial stress a bar along the named direction with free sides, both by linear elasticity.", "notes": [], "host_crystal": {"space_group": "Fm-3m", "a_b_c_Å": {"PBEsol": [5.312, 5.312, 5.312], "r²SCAN": [5.315, 5.315, 5.315], "RPBE": [5.391, 5.391, 5.391]}, "volume_per_atom_Å3": {"PBEsol": 12.49, "r²SCAN": 12.51, "RPBE": 13.05}, "bulk_modulus_GPa": {"PBEsol": 194, "r²SCAN": 197, "RPBE": 171}, "elastic_constants_in_PBEsol_GPa": {"C11": 263, "C12": 160, "C44": 96}}, "structure_in_PBEsol": {"point_group_within_0.04_Å": "m-3m", "in_words": "One S has 8 Si at 2.50 Å, and lies on a site of Co, which in the perfect crystal has 8 neighbours at a mean 2.30 Å.", "nearest_atoms_Å": ["S 0.00 0.00 0.00", "Si 1.44 1.44 1.44", "Si -1.44 -1.44 -1.44", "Si 1.44 1.44 -1.44", "Si 1.44 -1.44 1.44", "Si -1.44 1.44 -1.44", "Si 1.44 -1.44 -1.44", "Si -1.44 -1.44 1.44", "Si -1.44 1.44 1.44"]}, "Bader_charges_and_volumes_in_PBEsol": "S -1.37 e and 18.4 Å³; the perfect host's Co -1.17 e and 13.5 Å³; the perfect host's Si +0.58 e and 12.0 Å³", "elastic_dipole_eV": {"PBEsol": [10.7, 10.7, 10.7, 0.0, 0.0, 0.0], "r²SCAN": [11.1, 11.1, 11.1, 0.0, 0.0, 0.0], "RPBE": [10.3, 10.3, 10.3, 0.0, 0.0, 0.0]}, "relaxation_volume_Å3": {"PBEsol": 8.8, "r²SCAN": 9.0, "RPBE": 9.6}, "slopes_of_the_formation_energy": {"meV_per_%_of_biaxial_strain": {"(0 0 1)": {"PBEsol": -83, "r²SCAN": -89, "RPBE": -77}}, "meV_per_%_of_strain_under_uniaxial_stress": {"[1 0 0]": {"PBEsol": -26, "r²SCAN": -28, "RPBE": -24}}}, "agreement_of_the_methods": "Each of the defect's volumes and slopes has 3 methods. Of the 3 that aren't close to zero, they agree on every sign, and their range is a median 13% of the largest size.", "series_in_PBEsol": {"hydrostatic_pressure": {"volume_change_%": [-1.5, 0.0, 1.5], "pressure_GPa": [3.02, 0.0, -2.81], "defect": {"change_in_formation_energy_meV": [160, 0, -161], "mean_distance_from_S_to_its_8_nearest_Si_Å": [2.476, 2.495, 2.515]}}, "biaxial_strain_on_(0 0 1)": {"strain_%": [-2.0, -1.0, 0.0, 1.0, 2.0], "stress_GPa": [-4.57, -2.27, 0.0, 2.28, 4.63], "volume_change_per_unit_strain": 0.78, "defect": {"change_in_formation_energy_meV": [207, 91, 0, -79, -150], "mean_distance_from_S_to_its_8_nearest_Si_Å": [2.475, 2.485, 2.495, 2.506, 2.516]}}, "uniaxial_stress_along_[1 0 0]": {"strain_%": [-1.0, 0.0, 1.0], "stress_GPa": [-1.47, 0.0, 1.36], "volume_change_per_unit_strain": 0.24, "defect": {"change_in_formation_energy_meV": [28, 0, -23], "mean_distance_from_S_to_its_8_nearest_Si_Å": [2.493, 2.495, 2.498]}}}, "run_times": ["PBEsol relaxation, in the DFT code (96 atoms): 89 s on 16 vCPUs (Intel Xeon).", "PBEsol relaxation and search for lower states of the perfect supercell, in the DFT code (96 atoms): 55 s on 16 vCPUs (AMD EPYC).", "PBEsol relaxation and search for lower states, in the DFT code (96 atoms): 146 s on 16 vCPUs (AMD EPYC).", "PBEsol relaxations and searches for lower states under strain of the perfect supercell, in the DFT code, 3 runs (96 atoms): 101 to 382 s each on 16 vCPUs (AMD EPYC).", "PBEsol relaxations and searches for lower states under strain, in the DFT code, 3 runs (96 atoms): 403 to 925 s each on 16 vCPUs (AMD EPYC, AMD EPYC 9755).", "r²SCAN relaxation and search for lower states of the perfect supercell, in the DFT code (96 atoms): 144 s on 16 vCPUs (AMD EPYC).", "r²SCAN relaxation and search for lower states, in the DFT code (96 atoms): 715 s on 16 vCPUs (Intel Xeon).", "RPBE relaxation and search for lower states of the perfect supercell, in the DFT code (96 atoms): 84 s on 16 vCPUs (AMD EPYC).", "RPBE relaxation and search for lower states, in the DFT code (96 atoms): 250 s on 16 vCPUs (AMD EPYC 9755)."]}